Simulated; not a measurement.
{"formula": "C6H6ClN3O2", "space_group": "Pc", "property": "Bader charges", "method": {"name": "r²SCAN+rVV10, with Bader's analysis of the density", "program": "our DFT code", "known_error": "In our tests on over 100 crystals, our DFT code's and VASP's mean charges of an element differed by 0.01 e in the median, and by about 0.3 e at most, in perchlorates, where our DFT code's match a calculation with all the electrons."}, "notes": ["Sites are numbered by element in the order of the structure's list, and are given only where an element's atoms differ by 0.05 e or more.", "A Bader charge is not an oxidation state: in a salt it's usually smaller, and in an alloy it also counts how the atoms share the space.", "Our own script averages the atoms' charges, and gives any maximum of the density on a bond between two like atoms of a non-metal or metalloid to those atoms.", "The remaining notes are on the crystal's structure and ground state.", "In a crystal of molecules, the gap in r²SCAN+rVV10 was typically 35 to 45% narrower than by G₀W₀ in our tests."], "structure": {"cell": {"a": 3.722, "b": 9.926, "c": 9.722, "beta": 96.65}, "sites": [["C", "2a", 0, 0.0138, 0], ["C", "2a", 0.1499, 0.4195, 0.0787], ["C", "2a", 0.2744, 0.1814, 0.1472], ["C", "2a", 0.3188, 0.3265, 0.1706], ["C", "2a", 0.3839, 0.4107, 0.7124], ["C", "2a", 0.531, 0.3788, 0.2903], ["H", "2a", -0.0185, 0.3872, -0.014], ["H", "2a", 0.2569, 0.0351, 0.4893], ["H", "2a", 0.6874, 0.2007, 0.3717], ["H", "2a", 0.828, 0.0128, 0.9017], ["H", "2a", 0.8706, 0.3441, 0.4674], ["H", "2a", 0.8711, 0.0358, 0.5816], ["O", "2a", 0.0544, 0.154, 0.0324], ["O", "2a", 0.419, 0.0939, 0.2233], ["N", "2a", 0.1762, 0.4472, 0.5979], ["N", "2a", 0.5603, 0.486, 0.808], ["N", "2a", 0.7064, 0.3012, 0.3868], ["Cl", "2a", 0.425, 0.2379, 0.737]], "relaxed_in": "r²SCAN+rVV10", "starting_structure": "a measured one from the Crystallography Open Database"}, "values": {"mean_charges_e": {"C": 0.86, "H": 0.22, "O": -1.19, "N": -1.3, "Cl": -0.2}, "charges_of_unlike_sites_e": {"C1": 0.42, "C2": 0.56, "C3": 1.62, "C4": 0.0, "C5": 1.38, "C6": 1.15, "H1": 0.15, "H2": 0.06, "H3": 0.48, "H4": 0.07, "H5": 0.52, "H6": 0.07, "O1": -1.15, "O2": -1.24}, "mean_basin_volumes_Å3": {"C": 7.3, "H": 4.8, "O": 15.3, "N": 15.1, "Cl": 29.8}}, "ground_state": {"method": "r²SCAN+rVV10", "program": "our DFT code", "energy_above_hull_meV_per_atom": 247, "magnetic_order": "none"}, "notes_on_the_results": {"notes": ["The remaining notes are on the crystal's structure and ground state.", "Its volume ends 8% smaller than in the measured structure from which it began. The calculation leaves out thermal and zero-point expansion."]}, "run_times": {"this_property": ["Our DFT code, r²SCAN+rVV10 single point with Bader charges (36 atoms, 120 k-points): 23 s on 16 vCPUs (AMD EPYC)."]}}